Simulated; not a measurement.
{"formula": "Mg2SiSe4", "space_group": "Pnma", "property": "electronic permittivity and Born charges", "method": {"name": "HSE06 perturbation theory, with the ions held, on the structure from r²SCAN", "program": "dft", "known_error": "In our tests of HSE06 on 19 crystals without moments, the electronic permittivity was typically 2% from the measured one, and at worst 35% too low."}, "notes": ["Those differ slightly, which adds to the error of any difference between the runs, and can by itself fail a check.", "The indices and the reflectance, at normal incidence, hold well below the gap and above the vibrations, and the polarisability is by Clausius and Mossotti's relation. A single permittivity is a mean over directions, and the single index and the reflectance follow from the mean electronic permittivity. The principal indices are listed lowest first, and the birefringence is their spread.", "Tensors have x along a and y in the plane of a and b, and a Born tensor is that of the atom at its site's listed position, with a row for each direction of the field. An element's sites are numbered in the structure's order.", "The structure's stability wasn't tested in HSE06.", "The remaining notes are on the crystal's structure and ground state.", "The gap in r²SCAN is typically 20 to 30% too narrow, by our tests."], "caution": "Some of these results are doubtful; see the notes after them.", "structure": {"cell": {"a": 13.405, "b": 7.831, "c": 6.254}, "sites": [["Mg", "4a", 0, 0, 0], ["Mg", "4c", 0.2318, 0.25, 0.4939], ["Si", "4c", 0.4111, 0.25, 0.9045], ["Se", "4c", 0.0677, 0.25, 0.7431], ["Se", "4c", 0.4076, 0.25, 0.2646], ["Se", "8d", 0.1673, 0.5212, 0.2491]], "relaxed_in": "r²SCAN", "starting_structure": "a calculated one from the Materials Project"}, "values": {"electronic_permittivity": 5.44, "refractive_index": 2.33, "principal_refractive_indices": [2.291, 2.293, 2.409], "birefringence": 0.118, "reflectance_below_the_gap": 0.16, "electronic_polarisability_Å3_per_formula_unit": 23.4, "electronic_permittivity_tensor": [[5.26, 0, 0], [0, 5.25, 0], [0, 0, 5.81]], "born_charges_e": [{"site": "Mg1", "mean": 2.25, "tensor": [[1.83, -0.61, 0.18], [-0.46, 2.31, -0.28], [-0.11, 0.09, 2.61]]}, {"site": "Mg2", "mean": 2.56, "tensor": [[2.87, 0, 0.11], [0, 2.5, 0], [-0.1, 0, 2.33]]}, {"site": "Si", "mean": 2.48, "tensor": [[2.04, 0, -0.03], [0, 2.25, 0], [0.01, 0, 3.15]]}, {"site": "Se1", "mean": -1.76, "tensor": [[-2.22, 0, 0], [0, -1.32, 0], [0.13, 0, -1.75]]}, {"site": "Se2", "mean": -1.88, "tensor": [[-1.4, 0, -0.04], [0, -1.35, 0], [-0.02, 0, -2.88]]}, {"site": "Se3", "mean": -1.83, "tensor": [[-1.55, 0.27, 0.02], [0.38, -2.19, 0.01], [-0.01, 0.11, -1.73]]}]}, "ground_state": {"method": "r²SCAN", "program": "dft", "energy_above_hull_meV_per_atom": 0, "magnetic_order": "none"}, "notes_on_the_results": {"notes": ["The field's k-mesh was a little too coarse. So HSE06's response is corrected by two thirds of the change that r²SCAN shows from that mesh to a converged one, since HSE06's electronic permittivity changed by about that share in our tests. Uncorrected, the mean electronic permittivity is 5.33."]}, "run_times": {"this_property": ["HSE06 single point (28 atoms, 8 k-points): 47 s on 16 vCPUs (AMD EPYC).", "HSE06 DFPT permittivity and Born charges with their ground state (28 atoms, 8 k-points): 25 min on 32 vCPUs (AMD EPYC).", "r²SCAN DFPT permittivity and Born charges with their ground state (28 atoms, 8 k-points): 3.2 min on 16 vCPUs (AMD EPYC).", "r²SCAN DFPT permittivity and Born charges with their ground state (28 atoms, 24 k-points, further k-points of its own for the field's response): 80 s on 16 vCPUs (AMD EPYC).", "Together these used 15 vCPU-hours."]}}